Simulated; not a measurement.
{"formula": "CuGaO2", "space_group": "R-3m", "property": "self-trapping of a carrier as a small polaron", "of": {"carrier": "electron"}, "method": {"name": "r²SCAN supercell at one k-point, searched from several distortions in PBEsol, with the carrier's self-interaction avoided by taking its energy from an orbital of the distorted, neutral cell and its forces from a run with a twentieth of it", "program": "VASP 6.6.1, with our DFT code for the permittivities", "known_error": "In 34 cases in oxides and halides, of which only three were free holes, it agreed with measurement on whether a carrier traps itself."}, "notes": ["A starting distortion around a single atom was calculated for Cu and Ga, and for no other element.", "The remaining notes are on the crystal's structure and ground state.", "r²SCAN puts Cu's and Ag's filled d levels too high, so such a compound's gap is typically 0.8 to 1.5 eV too narrow, and can close."], "structure": {"cell": {"a": 2.966, "c": 17.149}, "sites": [["Cu", "3a", 0, 0, 0], ["Ga", "3b", 0, 0, 0.5], ["O", "6c", 0, 0, 0.1079]], "relaxed_in": "r²SCAN", "starting_structure": "a calculated one from the Materials Project"}, "values": {"trapping_energy_eV": 0.0}, "ground_state": {"method": "r²SCAN", "program": "our DFT code", "energy_above_hull_meV_per_atom": 0, "magnetic_order": "none"}, "notes_on_the_results": {"notes": ["The supercell has 80 atoms, and its images lie 10.3 Å apart. In that cell, at one mean-value k-point, away from Γ, VASP relaxed three starting distortions with PBEsol, in which none bound the electron, and then the likeliest of them with r²SCAN. In r²SCAN, at that k-point, the undistorted cell's lowest empty orbital is 49% on Cu, 29% on O and 22% on Ga, counting only what lies within spheres about the atoms, which would miss much of it if it is s-like.", "No self-trapped electron was found. From the likeliest starting structure it spread too far to count as localised in both functionals, even when the forces that it exerts on the atoms were artificially increased. So the trapping energy is given as 0. A large polaron, wider than the cell, isn't ruled out."]}, "run_times": {"this_property": ["Our DFT code, r²SCAN single point (4 atoms, 256 k-points): 2 s on 4 vCPUs (AMD EPYC).", "Our DFT code, r²SCAN DFPT Γ-point phonons, permittivity and Born charges with their ground state (4 atoms, 432 k-points, further k-points of its own for the field's response): 21 s on 4 vCPUs (AMD EPYC).", "pydefect, finite-size charge corrections: 4 s on 4 vCPUs (AMD EPYC)."]}}